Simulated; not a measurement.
{"formula": "KEuPd4", "space_group": "F-43m", "property": "relaxed structure and formation energy", "method": {"name": "r²SCAN", "program": "dft", "known_error": "On alloys and other crystals with few anions or none in our tests, it missed measured formation enthalpies by 0.05 eV per atom and volumes by 1.5% on average. Its competing phases and elements may have used any of our builds. Put on one zero, their energies agreed within 0.13 meV per atom in nine of ten, but about one magnetic run in fifty ended in another state."}, "notes": ["A learned potential took the relaxation's first steps, and DFT finished it. No distortion of lower symmetry was looked for, except any that an order of spins or orbitals brings, so the crystal may be unstable against one.", "The hull is built from a list of measured and predicted phases of these elements, in the same method. Most of those were relaxed by a learned potential and then loosely by DFT, which in a few left the potential's cell as it was.", "In our tests the cohesive energies of 22 transition metals missed by 0.4 eV per atom on average, and a compound carries its elements' errors in proportion.", "The states at the Fermi level are averaged over about 0.1 eV.", "Our list of phases has no other structure of this formula, so none was compared.", "r²SCAN puts Eu's filled 4f levels too high, which narrows the gap of a compound of divalent Eu or closes it, and its volume can be 5% too small.", "r²SCAN can choose the wrong magnetic order in a metal."], "caution": "Some of these results are doubtful; see the notes after them.", "structure": {"cell": {"a": 7.779}, "sites": [["K", "4a", 0, 0, 0], ["Eu", "4c", 0.25, 0.25, 0.25], ["Pd", "16e", 0.6248, 0.6248, 0.6248]], "relaxed_in": "r²SCAN", "before_relaxation": {"source": "a calculated one from the Open Quantum Materials Database", "space_group": "F-43m", "cell": {"a": 7.807}, "sites": [["K", "4a", 0, 0, 0], ["Eu", "4c", 0.25, 0.25, 0.25], ["Pd", "16e", 0.6247, 0.6247, 0.6247]]}}, "values": {"formation_energy_eV_per_atom": -0.431, "energy_above_hull_meV_per_atom": 0, "cohesive_energy_eV_per_atom": 3.67, "band_gap_eV": 0.0, "states_at_fermi_level_per_eV_per_atom": 1.19, "unenhanced_sommerfeld_coefficient_mJ_per_K2_per_mol_of_atoms": 2.8, "density_g_per_cm3": 8.7, "volume_Å3_per_atom": 19.61, "magnetic_order": "ferromagnetic", "kind_of_order_is_decided_in_this_method": false, "net_moment_μB_per_formula_unit": 6.73, "dimensions_of_bonding": 3, "is_polar": false, "nearest_neighbours_Å": {"Pd–Pd": 2.75, "Eu–Pd": 3.22, "K–Pd": 3.23}, "neighbours": {"K": "12 Pd at 3.23 Å and 4 Eu at 3.37 Å", "Eu": "12 Pd at 3.22 Å and 4 K at 3.37 Å", "Pd": "6 Pd at 2.75 Å, 3 Eu at 3.22 Å and 3 K at 3.23 Å [icosahedron]"}, "lowest_mixture_of_other_formulas": [{"formula": "EuPd3", "space_group": "R-3m", "share_of_atoms": 0.533, "formation_energy_eV_per_atom": -0.614, "structure_is_by_analogy": true}, {"formula": "K3EuPd8", "space_group": "R3m", "share_of_atoms": 0.4, "formation_energy_eV_per_atom": -0.254, "structure_is_by_analogy": true}, {"formula": "K", "share_of_atoms": 0.067}], "energy_above_that_mixture_meV_per_atom": -2}, "notes_on_the_results": {"notes": ["The formation energy is relative to bcc K, distorted bcc Eu (antiferromagnetic in r²SCAN) and fcc Pd (ferromagnetic in r²SCAN, unlike the real metal; the moments lower that metal by about 10 meV per Pd atom).", "The relaxed crystal is itself among the listed phases, one from OQMD.", "The magnetic order is undecided, since the lowest states are too close to rank with confidence."]}, "run_times": {"relaxation_and_ground_state": ["The learned potential PET-OMat, first guess at the structure, which DFT may not use (6 atoms): 14 s on 4 vCPUs (AMD EPYC).", "r²SCAN single point (6 atoms, 4×4×4 k-mesh, spin-polarised): 10 s on 4 vCPUs (Intel Xeon).", "r²SCAN relaxation (6 atoms, 7×7×7 k-mesh, spin-polarised, 5 steps): 94 s on 4 vCPUs (Intel Xeon).", "r²SCAN single point, 6 runs (spin-polarised): from 21 s (6 atoms, 7×7×7 k-mesh, light settings) to 88 s (6 atoms, 1,024 k-points) on 4 vCPUs (Intel Xeon), summing to 4.8 min.", "r²SCAN single point, 2 runs (12 atoms, spin-polarised): 45 s (256 k-points, light settings) and 2.4 min (512 k-points) on 16 vCPUs (Intel Xeon).", "r²SCAN single point with band energies (6 atoms, 1,024 k-points, bands at 72 k-points, spin-polarised): 2.2 min on 4 vCPUs (Intel Xeon).", "Together these used 86 vCPU-minutes."]}}